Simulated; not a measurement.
{"formula": "La2Pd2O5", "space_group": "P4_2/m", "property": "point defect", "of": {"defect": "C on O's site", "site": ["O", "8k", 0.2018, 0.5944, 0.2423]}, "method": {"name": "HSE06 supercell at one k-point, with the atoms held where r²SCAN left them after a search in PBEsol, and corrected for its size", "program": "VASP 6.6.1, with our DFT code for the band gap and the permittivities, and pydefect 0.10.1 for the correction", "known_error": "Only two deep acceptors' levels were checked, which were 0.06 and 0.13 eV deeper than measured."}, "notes": ["Only the nearest neighbours are listed, so longer bonds may be left out.", "The remaining notes are on the crystal's structure and ground state.", "In our tests on compounds of Rh, Ir, Pd, Pt or Au with oxygen or a halogen, the gap in r²SCAN was typically 30 to 50% narrower than HSE06's, which may itself be too wide."], "caution": "Some of these results are doubtful; see the notes after them.", "structure": {"cell": {"a": 6.711, "c": 5.625}, "sites": [["La", "4j", 0.1078, 0.2632, 0], ["Pd", "4j", 0.4052, 0.6898, 0], ["O", "2e", 0, 0, 0.25], ["O", "8k", 0.2018, 0.5944, 0.2423]], "relaxed_in": "r²SCAN", "starting_structure": "a measured one from the Crystallography Open Database"}, "values": {"host_band_gap_eV": 2.87, "stable_charges": [2, 1, 0, -1], "transition_levels": [{"charges": "+2/+1", "above_valence_band_eV": 1.05, "below_conduction_band_eV": 1.82}, {"charges": "+1/0", "above_valence_band_eV": 1.17, "below_conduction_band_eV": 1.7}, {"charges": "0/-1", "above_valence_band_eV": 1.91, "below_conduction_band_eV": 0.96}]}, "ground_state": {"method": "r²SCAN", "program": "our DFT code", "energy_above_hull_meV_per_atom": 0, "magnetic_order": "none"}, "notes_on_the_results": {"notes": ["Charges from +2 to −2 were calculated, in a supercell of 72 atoms whose images lie 11.0 Å apart. There, at one mean-value k-point, away from Γ, VASP relaxed 19 defect structures with PBEsol, and then, with r²SCAN, the best at each charge that the defect held. A relaxation stops, often at its first step in the second functional, once it is predicted to gain under 4 meV more in the first or 8 meV in the second, and that gain is counted. One that runs out of steps may have up to 50 meV left. The size correction (after Kumagai and Oba) uses a static permittivity of 17.4 to 18.0 by axis. Of two sites it is on the one that is lowest at a charge of −2, by 3.66 eV in PBEsol. Its other charges were started only there, and on another site its levels may differ.", "VASP then ran HSE06 on four of the defect's structures and on the perfect cell, with the atoms held. Those are the states that were stable in r²SCAN or might become so, and the hybrid hasn't tested any other charge. The valence-band top is the perfect cell's highest level, moved by r²SCAN's step from its k-point to the true top, and the gap of 2.9 eV is HSE06's by our DFT code.", "As the Fermi level rises through the gap, the defect's charge goes from +2 to +1, then 0, then −1. (+2/+1) lies 1.05 eV above the valence-band top and 1.82 eV below the conduction-band bottom. (+1/0) lies 1.17 eV above the valence-band top and 1.70 eV below the conduction-band bottom. (0/−1) lies 1.91 eV above the valence-band top and 0.96 eV below the conduction-band bottom.", "Counting from the valence-band top, the study from r²SCAN's energies, in the same gap, has (+2/0) at 1.06 eV; (0/−1) at 2.02 eV.", "At a charge of −1, with one unpaired electron and 55% of the atoms' spin on one Pd, it has 1 O at 1.26 Å, 2 Pd at 1.94 Å and 1 La at 2.75 Å, where O had 2 Pd at 2.03 to 2.06 Å and 3 La at 2.50 to 2.68 Å (of which 2 La are now 2.80 to 3.03 Å away), and one O atom has moved 3.3 Å off its site. At a charge of 0, it has 1 O at 1.26 Å, 2 Pd at 1.94 Å and 1 La at 2.75 Å, where O had 2 Pd at 2.03 to 2.06 Å and 3 La at 2.50 to 2.68 Å (of which 2 La are now 2.84 to 3.15 Å away), and lies 0.3 Å off the site, and one O atom has moved 3.2 Å off its site. At a charge of +1, with one unpaired electron and 68% of the atoms' spin on one Pd, it has 1 O at 1.28 Å and 2 Pd at 1.88 to 1.93 Å, where O had 2 Pd at 2.03 to 2.06 Å and 3 La at 2.50 to 2.68 Å (of which 3 La are now 2.81 to 3.31 Å away), and lies 0.5 Å off the site, and one O atom has moved 1.6 Å towards the defect's site. At a charge of +2, it has 1 O at 1.28 Å and 2 Pd at 1.87 to 1.94 Å, where O had 2 Pd at 2.03 to 2.06 Å and 3 La at 2.50 to 2.68 Å (of which 3 La are now 2.83 to 3.29 Å away), and lies 0.5 Å off the site, and one O atom has moved 1.6 Å towards the defect's site.", "At a charge of +1, HSE06 leaves a force of 1.1 eV/Å, net of any in the perfect cell, on an atom, so that state might gain up to some tenths of an eV by relaxing.", "The charge +1 is stable by only 0.06 eV, which is within this method's error, so it may not be stable at all. In such a compound of Pd, HSE06's gap may be too wide as well as too narrow, and the levels' depths err with it."]}, "run_times": {"this_property": ["Our DFT code, r²SCAN single point (18 atoms, 36 k-points): 9 s on 4 vCPUs (AMD EPYC).", "Our DFT code, HSE06 single point with band energies (18 atoms, 54 k-points, bands at 2 k-points): 1.9 min on 16 vCPUs (AMD EPYC).", "Our DFT code, r²SCAN single point with band energies (18 atoms, 90 k-points, bands at 4 k-points): 11 s on 4 vCPUs (AMD EPYC).", "Our DFT code, r²SCAN DFPT Γ-point phonons, permittivity and Born charges with their ground state (18 atoms, 54 k-points, further k-points of its own for the field's response): 55 s on 16 vCPUs (AMD EPYC).", "pydefect, finite-size charge corrections, 22 runs: 1 to 4 s each on 4 vCPUs, summing to 51 s.", "Its runs, timed or not, include those on the perfect crystal, and the semilocal search for the defect's structures."]}}